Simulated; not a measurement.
{"formula": "Bi2O2(SO4)", "space_group": "C2/c", "property": "point defect", "of": {"defect": "Sn on Bi's site"}, "method": {"name": "HSE06 supercell at one k-point, with the atoms held where r²SCAN left them after a search in PBEsol, and corrected for its size", "program": "VASP 6.6.1, with our DFT code for the band gap and the permittivities, and pydefect 0.10.1 for the correction", "known_error": "Twenty donors' levels were 0.13 eV from measured ones on average, but the eight deeper than 0.1 eV were 0.3 off and the worst 1.2."}, "notes": ["Charges from +1 to −1 were calculated, in a supercell of 90 atoms whose images lie 9.5 Å apart. There, at one mean-value k-point, away from Γ, VASP relaxed seven defect structures with PBEsol, and then, with r²SCAN, the best at each charge that the defect held. A relaxation stops, often at its first step in the second functional, once it is predicted to gain under 4 meV more in the first or 8 meV in the second, and that gain is counted. One that runs out of steps may have up to 50 meV left. The size correction (after Kumagai and Oba) uses a static permittivity of 23 to 59 by axis.", "Only the nearest neighbours are listed, so longer bonds may be left out.", "In such a compound of Bi, HSE06's gap may be too wide as well as too narrow, and the levels' depths err with it.", "The remaining notes are on the crystal's structure and ground state.", "With spin–orbit coupling a gap in r²SCAN is usually too narrow, so it needn't be nearer the real one than the gap without."], "values": {"host_band_gap_eV": 4.04, "stable_charges": [1, -1], "transition_levels": [{"charges": "+1/-1", "above_valence_band_eV": 2.24, "below_conduction_band_eV": 1.79}]}, "structure": {"cell": {"a": 14.227, "b": 4.229, "c": 8.191, "beta": 106.66}, "sites": [["Bi", "8f", 0.1678, -0.0115, 0.0833], ["S", "4e", 0, 0.4499, 0.25], ["O", "8f", 0.0084, 0.246, 0.4006], ["O", "8f", 0.09, 0.3561, 0.7826], ["O", "8f", 0.248, 0.4735, 0.622]], "relaxed_in": "r²SCAN", "starting_structure": "a calculated one from the Open Quantum Materials Database"}, "ground_state": {"method": "r²SCAN", "program": "our DFT code", "energy_above_hull_meV_per_atom": 0, "magnetic_order": "none"}, "notes_on_the_results": {"notes": ["VASP then ran HSE06 on three of the defect's structures and on the perfect cell, with the atoms held. Those are the states that were stable in r²SCAN or might become so, and the hybrid hasn't tested any other charge. The valence-band top is the perfect cell's highest level, moved by r²SCAN's step from its k-point to the true top, and the gap of 4.0 eV is HSE06's by our DFT code. These values leave out spin–orbit coupling, which narrows the ground state's gap by 0.65 eV.", "As the Fermi level rises through the gap, the defect's charge goes from +1 to −1. (+1/−1) lies 2.24 eV above the valence-band top and 1.79 eV below the conduction-band bottom. It takes more than one electron at once (negative U), and there the charge 0 lies 0.53 eV higher.", "Counting from the valence-band top, the study from r²SCAN's energies, in the same gap, has (+1/−1) at 2.27 eV.", "At a charge of −1, it has 5 O at 2.24 to 2.67 Å, where Bi had 6 O at 2.24 to 2.65 Å (of which 1 O is now 2.76 Å away). At a charge of +1, it has 6 O at 2.11 to 2.18 Å, where Bi had 6 O at 2.24 to 2.65 Å (of which 1 O is now 2.91 Å away), and 2 O atoms have moved 0.7 to 0.8 Å towards the defect's site.", "The remaining notes are on the crystal's structure and ground state.", "Without spin–orbit coupling, a wide gap in r²SCAN of an oxide of Bi is typically within about 10% of the measured edge of absorption."]}, "run_times": {"this_property": ["Our DFT code, r²SCAN single point (18 atoms, 36 k-points): 14 s on 4 vCPUs (Intel Xeon Platinum 8259CL).", "Our DFT code, HSE06 single point with band energies (18 atoms, 25 k-points, bands at 5 k-points): 57 s on 16 vCPUs (AMD EPYC).", "Our DFT code, r²SCAN single point with band energies (18 atoms, 80 k-points, bands at 4 k-points): 14 s on 4 vCPUs (AMD EPYC).", "Our DFT code, r²SCAN DFPT Γ-point phonons, permittivity and Born charges with their ground state (18 atoms, 36 k-points, further k-points of its own for the field's response): 30 s on 16 vCPUs (AMD EPYC).", "Our DFT code, r²SCAN DFPT Γ-point phonons with their ground state (18 atoms, 144 k-points): 60 s on 16 vCPUs (AMD EPYC).", "pydefect, finite-size charge corrections, 8 runs: 2 to 4 s each on 4 vCPUs, summing to 21 s.", "Its runs, timed or not, include those on the perfect crystal, and the semilocal search for the defect's structures."]}}